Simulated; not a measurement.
{"material": "amorphous Si₇₃H₁₆B₁₁ at 2.262 g/cm³", "family": "covalent amorphous films", "design": {"base": "Si", "second": "B", "second_percent": 11, "third": "H", "third_percent": 16, "fourth": null, "fourth_percent": 0, "packing": 100}, "nominal_atomic_percent": {"B": 11.0, "H": 16.0, "Si": 73.0}, "method": "One cell of this glass, which learned potentials quenched from the melt and DFT then relaxed. One cell's values scatter about the glass's. Springs hindered gas molecules from forming while it was hot, and where there is Si they also hinder any O from bonding to C or H. The density is an input. So fast a quench leaves far more dangling bonds than a real film has, and the composition may really crystallise or unmix. VASP then calculated the cells in r²SCAN+rVV10 at one k-point, without spin. A cell counts as relaxed if no force is over 0.15 eV/Å. A learned potential proposes how the ions follow a strain or a field, and directions in which it slides are pinned. That can leave one cell's modulus a fifth too high. The moduli are Voigt's averages, an upper bound. Neighbours are counted within 0.4 Å of the sum of their covalent radii but not across four-membered rings, and their means are over the atoms other than hydrogen. The mean bond length averages each kind of bond's median, and leaves out bonds to hydrogen. The formation energy is from the elements' crystals and molecules, whose runs had their own cutoff and k-meshes, with no correction. The electrons' responses are plain r²SCAN's. The spectrum is of independent electrons on a finer mesh, with the empty bands raised by HSE06's shift. The index is at 633 nm, from ε∞ in a finite field, with that spectrum's dispersion. A defect's absorption can pull a cell's index below √ε∞.", "check_against_measurements": {"summary": "Against measurements on deposited films, at their measured densities, this method's mean error, and its root-mean-square error in a change, were: Young's modulus 15% high and 31% (9 cases, and 4 with no value); index 31% high and 76% (10 cases, and 7 with no value); dielectric constant κ 4% low and 23% (13 cases, and 1 with no value). Over amorphous materials of all sorts, they were 1% high and 2% for 50 bond lengths, and 1% high and 13% for 53 coordination numbers. The index did no better than predicting no change. No formation energy or thermal conductivity was compared.", "properties": {"Young's modulus": {"bar": "missed, with an error in a change of 31%, against a bar of 22% and 143% for predicting no change", "least_change_taken_as_resolved": "37%"}, "dielectric constant κ": {"bar": "missed, with an error in a change of 23%, against a bar of 15% and 40% for predicting no change", "least_change_taken_as_resolved": "27%"}, "mean bond length": {"bar": "missed, with an error in a change of 2.7% among films, against a bar of 2% and 22% for predicting no change", "least_change_taken_as_resolved": "4%"}, "mean coordination number": {"bar": "missed, with an error in a change of 13% (15% among films), against a bar of 10% and 69% for predicting no change", "least_change_taken_as_resolved": "17%"}}, "failed": {"refractive index": "an error in a change of 76%, against a bar of 3.5% and 18% for predicting no change"}}, "atoms_in_the_cell": {"B": 12, "H": 18, "Si": 81}, "density_g_per_cm3": 2.262, "youngs_modulus_gpa": 102.551, "mean_coordination": 4.054, "mean_bond_length_angstrom": 2.284, "formation_energy_ev_per_atom": 0.284, "pressure_gpa": 0.647, "bulk_modulus_gpa": 74.17, "shear_modulus_gpa": 40.388, "hse06_gap_between_levels_at_gamma_ev": 0.369, "failures": ["It gave no response to a field. Its gap in r²SCAN is under 0.25 eV, which is too narrow for a finite field."], "structure_from_the_learned_potential": {"cubic_cell_side_angstrom": 12.116, "positions_angstrom": {"B": [[9.438, 3.027, 5.56], [11.918, 4.022, 3.921], [11.404, 8.454, 1.09], [6.805, 9.231, 10.872], [3.541, 5.906, 8.246], [12.043, 4.345, 10.271], [2.15, 0.092, 6.241], [10.897, 3.228, 0.675], [0.343, 7.43, 0.189], [6.784, 8.67, 9.197], [11.513, 3.109, 11.215], [6.265, 4.157, 10.806]], "H": [[12.093, 5.446, 10.742], [0.847, 7.752, 11.279], [1.982, 11.481, 7.185], [4.762, 10.232, 10.093], [5.869, 4.973, 10.025], [8.633, 2.624, 10.917], [4.528, 6.179, 8.866], [0.563, 6.331, 0.592], [2.924, 6.44, 11.403], [9.633, 9.205, 7.18], [2.538, 6.411, 8.69], [7.418, 9.432, 8.491], [5.719, 8.379, 8.721], [1.051, 8.667, 9.793], [4.255, 7.835, 10.877], [7.521, 6.573, 11.57], [3.457, 8.22, 8.808], [9.736, 0.984, 10.641]], "Si": [[2.75, 10.797, 4.808], [7.461, 0.332, 9.252], [11.431, 7.318, 5.69], [5.0, 8.776, 11.751], [4.82, 2.576, 8.223], [11.178, 1.304, 10.353], [9.397, 11.694, 8.08], [5.333, 0.188, 8.082], [5.791, 5.442, 2.034], [4.448, 2.107, 4.403], [6.8, 5.412, 5.615], [8.645, 6.942, 3.466], [7.664, 8.333, 1.958], [3.029, 3.973, 8.511], [8.285, 4.628, 8.613], [10.152, 7.736, 9.701], [9.093, 11.586, 0.59], [7.956, 4.562, 2.136], [8.647, 4.524, 4.403], [10.784, 7.781, 2.887], [11.643, 6.894, 8.01], [0.216, 3.55, 2.053], [2.274, 1.599, 11.677], [8.031, 7.962, 11.84], [9.69, 1.655, 1.421], [3.366, 1.114, 2.654], [1.583, 6.802, 5.224], [1.298, 1.504, 1.706], [11.84, 4.583, 8.3], [0.538, 1.384, 6.393], [6.234, 0.968, 0.025], [6.343, 2.251, 10.166], [3.945, 11.0, 2.72], [11.119, 10.414, 0.629], [11.134, 9.347, 4.576], [6.156, 11.194, 3.525], [4.281, 1.953, 0.696], [1.382, 8.666, 1.629], [9.439, 10.987, 4.355], [2.976, 5.042, 11.897], [3.618, 6.728, 6.378], [3.926, 1.037, 6.417], [10.511, 0.705, 3.4], [12.015, 11.264, 10.778], [10.349, 7.141, 11.971], [6.419, 9.883, 5.55], [8.246, 4.076, 10.873], [3.152, 10.022, 0.634], [7.801, 1.879, 5.804], [4.136, 9.131, 5.848], [4.888, 5.783, 4.372], [10.914, 1.369, 8.024], [8.087, 7.039, 8.856], [0.056, 11.742, 2.252], [1.391, 4.494, 5.016], [9.338, 7.751, 7.043], [10.799, 10.038, 9.16], [2.239, 11.478, 11.032], [7.633, 7.69, 5.449], [9.683, 4.856, 0.462], [2.197, 6.989, 2.981], [8.084, 11.561, 6.181], [2.973, 9.319, 7.945], [5.024, 4.138, 0.261], [3.38, 4.102, 3.858], [4.251, 7.933, 3.645], [10.847, 5.7, 4.088], [6.584, 1.439, 3.813], [1.82, 3.596, 10.518], [6.674, 3.582, 7.193], [5.476, 7.727, 1.674], [8.115, 10.543, 2.467], [7.304, 11.157, 11.218], [3.776, 11.038, 9.296], [2.194, 4.861, 1.939], [9.974, 3.51, 7.42], [7.445, 2.203, 1.736], [11.173, 2.391, 4.802], [0.963, 10.052, 3.54], [1.338, 3.468, 7.057], [0.663, 8.917, 8.371]]}}, "structure_relaxed_by_dft": {"cubic_cell_side_angstrom": 12.116, "positions_angstrom": {"B": [[9.432, 3.041, 5.471], [12.021, 3.971, 3.894], [11.384, 8.44, 1.04], [6.774, 9.162, 10.957], [3.254, 6.041, 8.588], [11.985, 4.308, 10.149], [2.033, 0.051, 6.132], [10.816, 3.206, 0.648], [0.281, 7.345, 0.145], [6.778, 8.667, 9.216], [11.399, 3.122, 11.15], [6.167, 3.987, 10.552]], "H": [[12.053, 5.447, 10.565], [0.848, 7.648, 11.256], [1.929, 11.421, 7.084], [4.91, 10.462, 10.001], [6.06, 4.912, 9.774], [8.636, 2.677, 10.748], [4.301, 6.329, 9.127], [0.406, 6.214, 0.542], [2.798, 6.463, 11.325], [9.767, 9.275, 7.078], [2.272, 6.492, 9.133], [7.468, 9.439, 8.549], [5.714, 8.448, 8.685], [1.1, 8.674, 9.794], [4.292, 7.624, 11.034], [7.513, 6.528, 11.56], [3.607, 8.386, 8.938], [9.74, 0.896, 10.647]], "Si": [[2.707, 10.849, 4.727], [7.414, 0.228, 9.148], [11.401, 7.294, 5.584], [4.986, 8.634, 11.873], [5.198, 3.051, 8.86], [11.162, 1.294, 10.329], [9.42, 11.66, 8.063], [5.132, 0.764, 8.244], [5.547, 5.236, 1.957], [4.386, 2.202, 4.358], [6.796, 5.392, 5.697], [8.705, 6.922, 3.682], [7.628, 8.171, 2.067], [3.108, 4.028, 8.65], [8.493, 4.729, 8.47], [10.214, 7.731, 9.61], [9.065, 11.534, 0.538], [7.737, 4.421, 2.141], [8.557, 4.506, 4.339], [10.772, 7.71, 2.839], [11.801, 6.879, 8.022], [0.209, 3.506, 1.984], [2.26, 1.555, 11.627], [7.993, 7.924, 11.937], [9.661, 1.589, 1.428], [3.419, 1.212, 2.528], [1.541, 6.8, 5.28], [1.3, 1.464, 1.654], [12.043, 4.508, 8.137], [0.492, 1.357, 6.371], [6.305, 0.93, 0.173], [7.071, 2.139, 10.47], [3.934, 11.076, 2.649], [11.106, 10.411, 0.581], [11.099, 9.338, 4.498], [6.144, 11.13, 3.489], [4.31, 1.989, 0.529], [1.365, 8.672, 1.57], [9.409, 10.979, 4.281], [2.879, 5.084, 11.835], [3.343, 6.732, 6.73], [3.589, 1.297, 6.39], [10.533, 0.69, 3.384], [12.049, 11.264, 10.751], [10.236, 7.092, 11.983], [6.43, 9.897, 5.564], [8.227, 4.258, 10.722], [3.168, 9.994, 0.597], [7.819, 1.857, 5.845], [4.117, 9.27, 5.769], [4.667, 5.912, 4.976], [10.894, 1.371, 8.02], [8.091, 7.09, 8.79], [0.051, 11.725, 2.22], [1.551, 4.489, 4.906], [9.552, 7.802, 7.036], [10.898, 10.035, 9.109], [2.269, 11.433, 10.972], [7.599, 7.684, 5.625], [9.545, 4.785, 0.511], [2.099, 7.015, 2.999], [8.13, 11.552, 6.163], [3.085, 9.371, 7.964], [4.948, 4.161, 0.004], [3.79, 4.287, 3.546], [4.2, 7.825, 3.807], [10.899, 5.64, 4.017], [6.515, 1.353, 3.953], [1.731, 3.553, 10.507], [6.802, 3.582, 7.249], [5.414, 7.601, 1.855], [8.081, 10.448, 2.409], [7.243, 11.113, 11.187], [3.853, 11.195, 9.246], [2.123, 4.922, 1.895], [10.12, 3.519, 7.303], [7.443, 2.068, 1.918], [11.186, 2.389, 4.771], [0.948, 10.036, 3.491], [1.688, 3.312, 6.914], [0.784, 8.936, 8.35]]}}, "run_times": ["melt and quenches on learned NEPs in LAMMPS, and an anneal on PET-MAD-S 1.6, 6 runs (111 to 112 atoms): 2,701 to 2,792 s each on 4 vCPUs (Intel Xeon).", "r²SCAN+rVV10 relaxation in VASP, 6 runs (111 to 112 atoms): 260 to 1,132 s each on 16 vCPUs (AMD EPYC, Intel Xeon).", "r²SCAN response to a field in VASP, 2 runs (111 to 112 atoms): 1,750 to 3,925 s each on 16 vCPUs (AMD EPYC).", "r²SCAN+rVV10 force constants in VASP (112 atoms): 281 s on 16 vCPUs (Intel Xeon).", "r²SCAN+rVV10 elastic constants in VASP, 6 runs (111 to 112 atoms): 452 to 1,331 s each on 16 vCPUs (AMD EPYC, Intel Xeon).", "HSE06 levels in VASP, 4 runs (111 to 112 atoms): 49 to 68 s each on 16 vCPUs (Intel Xeon).", "r²SCAN optical spectrum in VASP, 4 runs (111 to 112 atoms): 251 to 594 s each on 16 vCPUs (AMD EPYC, Intel Xeon).", "r²SCAN response to a field in VASP, with no result, 2 runs: 40 to 68 s each on 16 vCPUs (AMD EPYC, Intel Xeon).", "r²SCAN+rVV10 force constants in VASP, with no result: 346 s on 16 vCPUs (AMD EPYC)."]}